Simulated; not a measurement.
{"formula": "ZnFe2O4", "space_group": "Fd-3m", "property": "the phonon spectrum, its stability, and the vibrational entropy and zero-point energy", "method": {"name": "harmonic phonons, starting from the crystal as relaxed in r²SCAN+U (U = 2.5 eV on Fe)", "program": "dft", "settings": {"functional": "r2SCAN+U"}, "run_in": "r²SCAN+U", "as_run": ["The LO–TO splitting is from Born charges and ε∞ found by perturbation theory with PBEsol+U, on the crystal as relaxed in that, with a U of 3.5 eV on Fe."], "by_quantity": ["standard entropy: r²SCAN+U, harmonic, at 298 K", "heat capacity: r²SCAN+U, harmonic, at constant volume, at 298 K", "highest phonon at Γ without LO–TO splitting: r²SCAN+U, harmonic"], "in_general": "Force constants come from frozen waves, after relaxing the crystal again if the functional is another, and the LO–TO splitting from Born charges. Anharmonicity is left out, so a structure that heat keeps stable can have imaginary modes. Soft modes depend strongly on the cell, and therefore on the functional. Nine in ten simple crystals' entropies lie within 6% of measured ones (76 tests; CRC Handbook; Robie and Hemingway, 1995). The DFT code gives the forces and Born charges. Our own scripts find the force constants and frequencies at the calculated wavevectors. phonopy interpolates between them, and the scripts sum over its modes."}, "structure": {"origin_choice": 2, "cell": {"a": 8.449}, "sites": [["Zn", "8a", 0.125, 0.125, 0.125], ["Fe", "16d", 0.5, 0.5, 0.5], ["O", "32e", 0.26, 0.26, 0.26]], "relaxed_in": "r²SCAN+U (U = 2.5 eV on Fe)", "starting_structure": "a measured one from the Crystallography Open Database"}, "values": {"has_no_imaginary_phonon_by_r²SCAN+U": true, "lowest_optical_phonon_at_Γ_(negative_if_imaginary)_by_r²SCAN+U_in_cm⁻¹": 124, "highest_phonon_at_Γ_without_the_LO_shift_by_r²SCAN+U_in_cm⁻¹": 663, "lowest_phonon_among_the_waves_that_double_the_cell_(negative_if_imaginary)_by_r²SCAN+U_in_cm⁻¹": 92, "most_imaginary_phonon_(negative_or_0_if_there_is_none)_by_r²SCAN+U_in_cm⁻¹": 0, "top_of_the_phonon_spectrum_by_r²SCAN+U_in_cm⁻¹": 663, "mean_phonon_frequency_by_r²SCAN+U_in_cm⁻¹": 350, "ratio_of_the_lowest_phonon_gap's_upper_edge_to_its_lower_(1_if_there_is_no_gap)_by_r²SCAN+U": 1, "zero-point_energy_by_r²SCAN+U_in_meV_per_atom": 65.1, "vibrational_entropy_at_298_K_by_r²SCAN+U_in_J/(K·mol_of_atoms)": 18.2, "harmonic_heat_capacity_at_298_K_by_r²SCAN+U_in_J/(K·mol_of_atoms)": 19.4}, "notes_on_the_results": {"notes": ["Harmonic phonons with r²SCAN+U, by frozen waves at 4 distinct wavevectors, interpolated by phonopy from a superlattice that is at least 11 Å across. With its moments it has less symmetry than is printed, which can split modes. The LO–TO splitting is from Born charges and ε∞ found by perturbation theory with PBEsol+U, on the crystal as relaxed in that, with a U of 3.5 eV on Fe.", "Stability: no mode is imaginary at the wavevectors that were calculated, and the interpolation finds none between them, though it can miss a weak instability to a uniform strain.", "At Γ the optical modes are at 124, 125 (×2), 167 (×2), 172, 176 (×2), 176, 216, 219, 317 (×2), 322, 327, 331 (×2), 355 (×2), 357, 357, 357, 369, 373 (×2), 419, 445, 449 (×2), 482, 486, 524, 524 (×2), 573 (×2), 574, 636 and 663 cm⁻¹. That is without the field of a longitudinal wave, which raises no mode above the highest. No mode elsewhere is higher.", "On the zone's boundary, where a wave doubles the cell, the lowest mode at each point is 92 cm⁻¹ at L and 117 cm⁻¹ at X. The softest has 56% of its kinetic energy on Fe, 23% on Zn and 21% on O, and moves the atoms mostly across the wavevector. Fe moves furthest.", "The spectrum has no gap wider than 6 cm⁻¹.", "The mean frequency is 350 cm⁻¹. By element it is 183 for Zn, 248 for Fe and 443 for O. At 298 K the root-mean-square displacement along one axis is 0.073 Å for Zn, 0.068 Å for Fe and 0.071 Å for O.", "The zero-point energy is 65.1 meV per atom, and the vibrational free energy, with it, is 41 meV per atom at 298 K, −42 at 600 K and −207 at 1000 K. At 298 K the entropy is 18.2 and the heat capacity at constant volume 19.4 J/(K·mol of atoms), which is 78% of 3R. These leave out anharmonicity, thermal expansion and the spins' part.", "Dispersion: every mode's frequency in cm⁻¹ along three lines from Γ, in the reciprocal axes of the conventional cell, up to the wave that doubles the primitive cell. A point with * is interpolated. At ζ = 0 the modes have the field of a long wave along that line. The moments make some equivalent directions unlike. Each line is only one of those, and its indices don't say how it lies beside the spins' layers.", "Along (ζ, 0, 0), ζ = 0: 0 (×3), 124, 125 (×2), 167 (×2), 172, 176 (×2), 176, 216, 219, 317 (×2), 327, 331 (×2), 344, 355 (×2), 357, 357, 369, 373 (×2), 419, 444, 449 (×2), 482, 482, 486, 524 (×2), 573 (×2), 573, 598, 636, 663; ζ = 1/2*: 76 (×2), 127 (×2), 131, 144, 155, 170 (×2), 179, 191 (×2), 206, 247, 307 (×2), 328, 332, 338 (×2), 344, 358 (×2), 379 (×2), 379, 390, 399, 451, 465 (×2), 471, 494, 499, 520 (×2), 563 (×2), 584, 601, 626, 654; ζ = 1: 117 (×2), 117 (×2), 161 (×2), 162, 165, 179, 180, 233, 235, 244 (×2), 266 (×2), 329, 338, 338, 340 (×2), 340, 374 (×2), 379 (×2), 424, 424, 440, 440, 502 (×2), 517 (×2), 521, 523, 534 (×2), 596, 605, 616, 626.", "Along (ζ, ζ, 0), ζ = 0: 0 (×3), 124, 125 (×2), 167, 167, 172, 176 (×2), 176, 216, 219, 317, 319, 327, 331 (×2), 341, 355, 356, 357, 357, 369, 372, 373, 419, 445, 449 (×2), 480, 482, 486, 524, 524, 572, 573, 574, 600, 636, 663; ζ = 1/2*: 84, 109, 127, 134, 136, 152, 159, 163, 173, 186, 196, 213, 229, 254, 291, 302, 313, 331, 337, 342, 353, 354, 364, 370, 373, 376, 402, 409, 443, 454, 466, 490, 493, 513, 517, 524, 555, 557, 591, 614, 619, 647; ζ = 1: 117, 118, 119, 120, 161, 162, 163, 165, 181, 181, 234 (×2), 244, 249, 266, 267, 330, 334, 335, 340, 342, 348, 369, 369, 375, 378, 422, 424, 441, 442, 498, 506, 517, 517, 522, 523, 534, 537, 597, 605, 617, 628.", "Along (ζ, ζ, ζ), ζ = 0: 0 (×3), 124, 125, 125, 167, 167, 172, 176 (×2), 176, 216, 219, 317, 320, 327, 331 (×2), 340, 355, 356, 357, 357, 369, 372, 373, 419, 445, 449 (×2), 479, 482, 486, 524, 524, 572, 573, 574, 601, 636, 663; ζ = 1/4*: 57, 58, 122, 125, 131, 133, 163, 165, 170, 177, 179, 191, 230, 231, 313, 315, 322, 333, 336, 338, 348, 351, 360, 361, 366, 389, 389, 399, 449, 451, 463, 479, 482, 498, 521, 521, 566, 567, 584, 609, 630, 658; ζ = 1/2: 92, 93, 119, 120, 121, 156, 158, 161, 185, 197, 199, 239, 240, 241, 276, 305, 308, 332, 334, 339, 348, 349, 358, 376, 376, 383, 400, 401, 452, 453, 474, 477, 479, 519, 524, 526, 552, 553, 596, 603, 638, 646."]}, "run_times": {"this_calculation": ["r²SCAN+U single point, 60 runs (spin-polarised): from 45 s (28 atoms, 108 k-points) to 20 min (56 atoms, 54 k-points) on 16 vCPUs, summing to 7.0 h.", "PBEsol+U single point (28 atoms, 36 k-points, spin-polarised): 45 s on 4 vCPUs (Intel Xeon).", "PBEsol+U single point (28 atoms, 150 k-points, spin-polarised): 73 s on 16 vCPUs (Intel Xeon).", "PBEsol+U relaxation (28 atoms, 36 k-points, spin-polarised, 4 steps): 45 s on 16 vCPUs (Intel Xeon).", "PBEsol+U single point with band energies, 2 runs (28 atoms, 150 k-points, spin-polarised): 2.1 min (bands at 33 k-points) and 3.2 min (bands at 65 k-points) on 16 vCPUs (Intel Xeon).", "PBEsol+U DFPT permittivity and Born charges with their ground state (28 atoms, 72 k-points, 144-point k-mesh for the field's response in a reduced basis, spin-polarised): 6.3 min on 32 vCPUs (AMD EPYC).", "phonopy, phonon spectrum and thermal properties from given force constants (14 atoms): 17 s on 4 vCPUs (Intel Xeon).", "phonopy, phonon dispersion from given force constants (14 atoms): 2 s on 4 vCPUs (Intel Xeon).", "Together these used 117 vCPU-hours."]}}